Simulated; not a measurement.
{"formula": "PdAu6", "space_group": "P4/mmm", "property": "orbital make-up of the electronic states", "method": {"name": "r²SCAN, with Löwdin's projections of the states", "program": "our DFT code", "known_error": "In our tests on 61 crystals, our DFT code and VASP agreed within 0.05 eV on a centre and 1 point on a share nine times in ten, but another choice of orbitals often changes a share by 10 to 60% of itself, and typically moves a centre by 0.1 eV, or by 0.3 for an early metal's d and 0.7 for a metal's p."}, "notes": ["Our DFT code projects the states on free atoms' orbitals, made orthogonal by Löwdin's method, and our own script averages over energy, so counts and shares are approximate.", "A shell's centre is the mean energy of the middle 80% of its filled states, over all its element's atoms, and its marks are the means around their 10% and 90% points. Its count includes its share of the bonds, so a formally empty shell has one too.", "Energies are from the Fermi level, and states are counted down to −12 eV. A shell may have gaps between its marks, so its centre is a mean and needn't be a level. Weight in a distant band can pull a mark far out, and the centre too.", "Densities of states are of both spins, and are converged to about 5%, except beside narrow peaks and in dips. Those at the Fermi level are averaged over about 0.1 eV, so beside a steep edge they take in its tail.", "These states are calculated without spin–orbit coupling, which would split Au 5d."], "caution": "Some of these results are doubtful; see the notes after them.", "structure": {"cell": {"a": 3.994, "c": 8.097}, "sites": [["Pd", "1a", 0, 0, 0], ["Au", "1b", 0, 0, 0.5], ["Au", "1c", 0.5, 0.5, 0], ["Au", "4i", 0, 0.5, 0.2582]], "relaxed_in": "r²SCAN", "starting_structure": "a calculated one from the Alexandria database"}, "values": {"filled_shells": {"Pd 4d": {"electrons_per_atom": 9.5, "centre_eV": -2.14, "lower_mark_eV": -5.0, "upper_mark_eV": -0.9}, "Au 5d": {"electrons_per_atom": 9.8, "centre_eV": -3.99, "lower_mark_eV": -5.9, "upper_mark_eV": -1.8}}, "states_at_the_fermi_level_per_eV_per_atom": 0.28, "mean_states_per_eV_per_atom_in_ranges_from_the_fermi_level": {"−1.5 to 0 eV": 0.75, "−0.3 to 0 eV": 0.26, "0 to 0.3 eV": 0.31, "0 to 1.5 eV": 0.26}, "shares_at_the_fermi_level_percent": {"Au 5d": 25, "Pd 4d": 15, "the rest": 60}, "states_at_the_fermi_level_per_eV_per_atom_of_its_element": {"Pd 4d": 0.29, "Au 5d": 0.081}}, "ground_state": {"method": "r²SCAN", "program": "our DFT code", "energy_above_hull_meV_per_atom": 51, "magnetic_order": "none"}, "notes_on_the_results": {"notes": ["Within 1.5 eV of the Fermi level the density of states, per eV and atom and averaged over about 0.1 eV, is highest (1.48) at −1.15 eV. Within 1.5 eV of the Fermi level it is lowest (0.16) at +0.80 eV.", "The rest of the states lies in shells that aren't named, such as most elements' outer s, or in no orbital, as between the atoms. At the Fermi level it is so large that the named shells are a poor description. Most metals' empty p shells aren't projected on, so their neighbours' counts and shares take in part of that weight.", "The remaining notes are on the crystal's structure and ground state.", "Another structure of this formula, one from Alexandria in space group R-3m, lies 26 meV per atom below the crystal."]}, "run_times": {"this_property": ["Our DFT code, r²SCAN single point with density of states (7 atoms, 405 k-points, 2,312-point k-mesh for the density of states): 60 s on 4 vCPUs (Intel Xeon)."]}}